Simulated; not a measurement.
{"formula": "Ag3F", "space_group": "P2_1/m", "property": "orbital make-up of the electronic states", "method": {"name": "r²SCAN, with Löwdin's projections of the states", "program": "our DFT code", "known_error": "In our tests on 61 crystals, our DFT code and VASP agreed within 0.05 eV on a centre and 1 point on a share nine times in ten, but another choice of orbitals often changes a share by 10 to 60% of itself, and typically moves a centre by 0.1 eV, or by 0.3 for an early metal's d and 0.7 for a metal's p."}, "notes": ["Our DFT code projects the states on free atoms' orbitals, made orthogonal by Löwdin's method, and our own script averages over energy, so counts and shares are approximate.", "A shell's centre is the mean energy of the middle 80% of its filled states, over all its element's atoms, and its marks are the means around their 10% and 90% points. Its count includes its share of the bonds, so a formally empty shell has one too.", "What a shell has below the lowest energy that is counted, as in the 2s bands of N, O and F, is left out, so its count can be short.", "Energies are from the Fermi level, and states are counted down to −12 eV. A shell may have gaps between its marks, so its centre is a mean and needn't be a level. Weight in a distant band can pull a mark far out, and the centre too.", "Densities of states are of both spins, and are converged to about 5%, except beside narrow peaks and in dips. Those at the Fermi level are averaged over about 0.1 eV, so beside a steep edge they take in its tail."], "caution": "Some of these results are doubtful; see the notes after them.", "values": {"filled_shells": {"Ag 4d": {"electrons_per_atom": 9.9, "centre_eV": -4.21, "lower_mark_eV": -5.7, "upper_mark_eV": -2.9}, "F 2p": {"electrons_per_atom": 5.7, "centre_eV": -5.01, "lower_mark_eV": -6.6, "upper_mark_eV": -2.6}}, "states_at_the_fermi_level_per_eV_per_atom": 0.17, "mean_states_per_eV_per_atom_in_ranges_from_the_fermi_level": {"−1.5 to 0 eV": 0.16, "−0.3 to 0 eV": 0.16, "0 to 0.3 eV": 0.17, "0 to 1.5 eV": 0.18}, "shares_at_the_fermi_level_percent": {"Ag 4d": 16, "F 2p": 9, "the rest": 75}, "states_at_the_fermi_level_per_eV_per_atom_of_its_element": {"Ag 4d": 0.036, "F 2p": 0.063}}, "structure": {"cell": {"a": 5.888, "b": 2.947, "c": 7.467, "beta": 107.11}, "sites": [["Ag", "2e", 0.0697, 0.25, 0.3492], ["Ag", "2e", 0.575, 0.25, 0.3711], ["Ag", "2e", 0.783, 0.25, 0.9287], ["F", "2e", 0.3305, 0.25, 0.8542]], "relaxed_in": "r²SCAN", "starting_structure": "a calculated one from the Alexandria database"}, "ground_state": {"method": "r²SCAN", "program": "our DFT code", "energy_above_hull_meV_per_atom": 59, "magnetic_order": "none"}, "notes_on_the_results": {"notes": ["Within 1.5 eV of the Fermi level the density of states, per eV and atom and averaged over about 0.1 eV, is highest (0.20) at +0.95 eV. Within 1.5 eV of the Fermi level it is lowest (0.14) at the upper end of that range.", "The rest of the states lies in shells that aren't named, such as most elements' outer s, or in no orbital, as between the atoms. At the Fermi level it is so large that the named shells are a poor description. Most metals' empty p shells aren't projected on, so their neighbours' counts and shares take in part of that weight."]}, "run_times": {"this_property": ["Our DFT code, r²SCAN single point with density of states (8 atoms, 420 k-points, 2,376-point k-mesh for the density of states): 25 s on 16 vCPUs (AMD EPYC)."]}}